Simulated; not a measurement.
{"step": "Al(acac)Cl* → AlCl* + acac*", "abbreviations": {"acac": "acetylacetonate, C5H7O2"}, "face": "RhAl(110)", "about": "Part of a network of reactions for the thermal atomic layer deposition of RhAl on itself. The slab was cut from the crystal at rev-vdW-DF2's lattice (a = 2.990 Å), and is 6.4 Å thick, with its lowest 50% of atoms held and Al and Rh outermost. In rev-vdW-DF2 it had the lowest surface energy of 8 endings of 5 low-index faces that aren't polar, each in its smallest cell, at chemical potentials midway between those of the film's equilibria with its two neighbouring solids. In rev-vdW-DF2's tests of this slab with Cl, CO and an adatom, a finer k-mesh than the energies' moved an energy of adsorption by up to 0.04 eV (2.3%), a wider cell (where the site was the same) by 0.009 eV (0.5%), and more held layers by 0.06 eV (3.7%), where the percentages are of those energies' mean size.", "method": "Plane-wave PAW DFT in our DFT code. rev-vdW-DF2 made the structures and vibrations, from starts that learned potentials proposed, and r²SCAN+rVV10, optB88-vdW and RPBE are single points on those structures. optB88-vdW is close kin to rev-vdW-DF2, so their agreement shows little, and RPBE has no dispersion, so it binds large fragments too weakly. A star marks what is adsorbed. Each fragment is alone in its cell on a clean face, where a film that grows is crowded and rough. Energies are electronic, with no zero-point energy unless they say so. The slab is Al32Rh32, with its lowest 32 atoms held, in a cell of 1.01 nm² by 25 Å, with a dipole correction. Its k-mesh is 2×2 shifted for structures and 3×3 for energies, which are extrapolated from a Gaussian smearing of 0.2 eV. Each energy had a search for lower electronic states. rev-vdW-DF2's also tested for a magnet, and the other methods have spin only where it found one. Wavenumbers are with the slab held still, so by the reduced mass the stretch of a bond to one of its atoms is too low, by up to about half where that atom is much the lighter. Reactants and products are each at their lowest found, and apart, from runs that aren't among those timed here. Atoms count as bonded within 1.22 times the sum of their covalent radii plus 0.1 Å, and hollows of different stacking aren't told apart.", "search": "The learned potential PET-MAD began 32 scans, and refined the lowest. Another learned potential climbed from 32 copies of the lowest tops. DFT tried 2 of the lowest paths, and a lower one may exist. Moves between sites and conformers are taken to be faster than the step. One calculator jumped between all these structures, which is the likely cause of any warning on its trajectory's energy.", "known_errors": ["Against 15 barriers of small molecules on Ru, Rh, Ir and NiAl, derived from measurements (three are those of functionals that match molecular beams, one of them RPBE), the mean absolute error was 0.41 eV (46% of the mean size) in rev-vdW-DF2, 0.50 (55%) in r²SCAN+rVV10, 0.35 (39%) in optB88-vdW and 0.16 (18%) in RPBE. On average rev-vdW-DF2 put the 7 from the gas 0.56 eV (77%) too low, the 5 splittings on the surface 0.29 eV (31%) too low and the 3 recombinations 0.28 eV (22%) too high. In rev-vdW-DF2, 29 differences between them of over 0.2 eV (0.87 on average) were 58% off, and 86% had the right sign. So rev-vdW-DF2 missed our pass mark (0.2 eV and 25%, with differences under 50% off and 85% right in sign). RPBE met it. Trends between faces are barely tested. No measured case had a halogen, a precursor or a large ligand, or was on Mo or a silicide.", "In all 26 whole reactions that were checked against tabulated enthalpies (of metal halides, carbonyls and RuO₄), all four methods put the way from the gaseous precursor to the film too far uphill, by a mean 1.6 to 1.9 eV a molecule (47% to 57% of the mean size). Their spread doesn't show this error, and how it's shared among the steps is unknown.", "A random 162 steps were searched again on PET-MAD alone, about three times as hard and from another seed. In rev-vdW-DF2 its top was over 0.1 eV lower (about 14% of a typical barrier) in 24, and that much higher in 11. Only 10 of the lower ones were converged saddles that lead to the products, and those were at most 0.5 eV lower.", "As a test of the program alone, VASP made r²SCAN+rVV10 single points on the same structures for 1099 steps of smaller fragments without spin. Its barriers differed from our DFT code's by a mean 0.004 eV (0.6% of their mean size), and by at most 0.03."], "outcome": "In DFT a rough band between a minimum of the reactants and one of the products showed no saddle above both, so the top is the highest minimum on it.", "top_above_the_reactants_eV": {"rev-vdW-DF2": 1.09, "r²SCAN+rVV10": 1.17, "optB88-vdW": 0.99, "RPBE": 0.53, "range": "0.64 eV, 68% of their mean size (0.18 eV without RPBE)"}, "reaction_energy_eV": {"rev-vdW-DF2": 0.89, "r²SCAN+rVV10": 0.96, "optB88-vdW": 0.96, "RPBE": 0.63, "range": "0.33 eV, 38% of their mean size (0.07 eV without RPBE)", "signs": "agree"}, "rates": {"about": "By transition-state theory, at kT/h over the highest in free energy of the top and the two sides, with no tunnelling, diffusion or count of equivalent paths. Where two fragments meet, a constant is per site, and is to be multiplied by both coverages. The adsorbate's atoms vibrate harmonically on a rigid slab, with imaginary modes and those under 50 cm⁻¹ raised to that, which understates the entropy of what is loosely bound.", "°C": [200, 300, 400], "forward": {"rev-vdW-DF2_zero_point_change_to_the_top_eV": -0.02, "rev-vdW-DF2_prefactor_over_the_top_at_300_°C_per_s": "7.9e+15", "log10_rate_constant_per_s": {"rev-vdW-DF2": [4.4, 6.5, 7.8], "r²SCAN+rVV10": [3.4, 5.8, 7.3], "optB88-vdW": [4.1, 6.0, 7.3], "RPBE": [7.6, 8.9, 9.8], "range": [4.2, 3.1, 2.5], "range_without_RPBE": [1.0, 0.7, 0.5]}}, "backward": {"rev-vdW-DF2_zero_point_change_to_the_top_eV": 0.0, "rev-vdW-DF2_prefactor_over_the_top_at_300_°C_per_s": "5.5e+14", "log10_rate_constant_per_s": {"rev-vdW-DF2": [12.5, 13.0, 13.1], "r²SCAN+rVV10": [12.3, 12.9, 13.1], "optB88-vdW": [13.0, 13.1, 13.1], "RPBE": [13.0, 13.1, 13.1], "range": [0.7, 0.2, 0.0], "range_without_RPBE": [0.7, 0.2, 0.0]}}}, "in_rev-vdW-DF2": {"apart": {"Al(acac)Cl*": "Al to 2 Al and 1 Rh; C to 1 Rh (×3); O to 1 Al (×2)", "AlCl*": "Al to 2 Al and 2 Rh", "acac*": "O to 1 Al; C to 1 Rh (×2); O to 1 Al and 1 Rh"}, "along_the_path": {"before": {"eV_against_the_top_on_the_structures_mesh": -0.89, "parting_Al1–O7_Å": 1.85, "bonded": "Al to 2 Al and 1 Rh"}, "top": {"eV_against_the_top_on_the_structures_mesh": 0.0, "parting_Al1–O7_Å": 2.94, "bonded": "Al to 2 Al and 2 Rh; O to 1 Al (×2)"}, "after": {"eV_against_the_top_on_the_structures_mesh": 0.0, "parting_Al1–O7_Å": 2.94, "bonded": "Al to 2 Al and 2 Rh; O to 1 Al (×2)"}}, "at_the_top": {"bonds_to_the_slab_Å": {"Al1–Rh(s)": [2.41, 2.44], "Al1–Al(s)": [2.83, 2.87], "O7–Al(s)": [1.9], "O15–Al(s)": [1.85]}, "own_bonds_Å": {"C2–C6": 1.49, "C6–O7": 1.31, "C6–C8": 1.39, "C8–C10": 1.41, "C10–C11": 1.5, "C10–O15": 1.29, "Al1–Cl16": 2.13}, "bader_charge_e": -0.11, "bader_charges_e": {"Al1": 1.71, "C2": 0.0, "C6": 0.67, "O7": -1.34, "C8": -0.02, "C10": 0.76, "C11": 0.01, "O15": -1.32, "Cl16": -0.82}, "work_function_eV": {"clean": 5.05, "with_it": 4.22}, "d_band_centre_of_the_bonded_atoms_when_clean_eV": -1.61, "largest_move_of_a_slab_atom_Å": 0.29, "wavenumbers_cm-1": "37 43 50 54 70 95 113 121 132 155 175 181 190 192 202 267 372 436 495 511 533 618 630 791 932 936 993 1001 1008 1018 1177 1258 1312 1338 1344 1398 1407 1415 1420 1476 1529 2858 2932 2960 2993 3044 3056 3119", "structure_Å": "Al1 0.00 0.00 1.79; C2 -2.75 2.84 3.28; H3 -1.67 2.82 3.48; H4 -3.28 3.14 4.19; H5 -2.91 3.60 2.49; C6 -3.19 1.51 2.78; O7 -2.71 1.11 1.63; C8 -4.03 0.67 3.51; H9 -4.41 1.03 4.46; C10 -4.42 -0.63 3.11; C11 -5.35 -1.43 3.98; H12 -5.59 -0.93 4.92; H13 -4.90 -2.42 4.17; H14 -6.28 -1.61 3.41; O15 -4.06 -1.21 2.02; Cl16 -0.07 0.02 3.92; Al(s) -1.76 1.40 0.01; Al(s) 1.77 -1.18 -0.08; Rh(s) -0.86 -1.12 -0.15; Rh(s) 0.82 1.29 -0.10; Al(s) -3.42 -1.16 0.28"}}, "notes": ["In RPBE the top lies below the reactants or the products, so the barrier is only the rise to the higher of those."], "run_times": ["a search for a fragment's poses with the learned potential PET-MAD (80 atoms): 847 s on 16 vCPUs (Intel Xeon).", "a search for a step's saddles with the learned potential PET-MAD (80 atoms): 1,401 s on 16 vCPUs (AMD EPYC).", "rev-vdW-DF2 search for a saddle and its ends in our DFT code, with the learned potential PET-MAD choosing the steps, 2 runs (80 atoms): 447 to 6,398 s each on 16 vCPUs (Intel Xeon).", "rev-vdW-DF2 relaxation of a slab in our DFT code (64 atoms): 21 s on 16 vCPUs (AMD EPYC).", "rev-vdW-DF2 single point on a slab in our DFT code, with a search for lower electronic states, 3 runs (64 to 80 atoms): 12 to 293 s each on 16 vCPUs (AMD EPYC, Intel Xeon).", "r²SCAN+rVV10 single point on a slab in our DFT code, with a search for lower electronic states, 2 runs (64 to 80 atoms): 72 to 106 s each on 16 vCPUs (AMD EPYC).", "optB88-vdW single point on a slab in our DFT code, with a search for lower electronic states, 2 runs (64 to 80 atoms): 21 to 47 s each on 16 vCPUs (AMD EPYC, Intel Xeon).", "RPBE single point on a slab in our DFT code, with a search for lower electronic states, 2 runs (64 to 80 atoms): 18 to 71 s each on 16 vCPUs (AMD EPYC, Intel Xeon).", "searches for saddles and their ends with a learned potential, and not DFT (80 atoms): 38 s on one shared H100.", "rev-vdW-DF2 force constants of an adsorbate by finite differences in our DFT code, 3 runs (80 atoms): 346 to 470 s each on 16 vCPUs (AMD EPYC)."]}